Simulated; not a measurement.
{"material": "amorphous SiO₂/largely crystalline HfO₂ with an oxide layer of 75% Pb and 25% Ta", "family": "dipole layers between amorphous silica and largely crystalline hafnia", "design": {"dopant": "Pb", "codopant": "Ta", "share": 25}, "added_cations_1e14_per_cm2": {"Pb": 5.44, "Ta": 1.81}, "method": "Learned potentials made this structure. NEP89 quenched the two films, and PET-MAD relaxed them, and then, with every mass set to 25 u, melted the middle of the stack at 5000 K, held it at 3200 K for 4.5 ps, cooled it to 1400 K in 9 ps and then to 100 K, and relaxed it. r²SCAN at 500 eV (PAW, Γ point, dipole correction) then relaxed it for up to 12 steps, towards 0.12 eV/Å. Atoms tagged 0 stayed where the potentials put them, and those tagged 2 moved as one body. The undoped stacks' and crystalline oxides' values were calculated beforehand in the DFT code, with the same PAW files. A threshold shift is the vacuum step of a blank, which is the same stack with a layer of HfO₂, less this stack's.", "check_against_measurements": "This method missed its check: for six elements, differences between mean shifts were 0.32 V off, where 0.25 was allowed and predicting no change gives 0.44. That supports a large change's direction, and not its size. The other quantities are unchecked. No measured shift was compared for Pb.", "limits": "There is no silicon channel, gate metal or fixed charge, and the layer was put at the interface by hand. The potentials have no explicit long-range electrostatics. PET-MAD's energies favour large dipoles more than r²SCAN's do, so it probably exaggerates differences between layers. The slab's free faces can set its gap. The melt's height is fixed by an assumed volume for each oxide, which the added thickness mostly repeats.", "note": "This is one small glass. Its step scatters from glass to glass by 0.6 to 1.2 V, depending on the layer, so only the mean of many is a prediction. A state's shares are as the DFT code divides it among the atoms, and another division would give other shares.", "zero_of_the_shifts": "The blank only adds HfO₂ to HfO₂, which should shift nothing, yet its vacuum step lies 0.26 ± 0.05 V from that of the stack with no layer, for an unknown cause. So the zero of these shifts is unsure by about that much, and those from the blank were mostly more negative than the measured ones.", "threshold_shift_of_all_cells_V": {"mean": -0.718, "standard_error": 0.073, "cells": 128, "mean_from_the_stack_with_no_layer": -0.453}, "r2SCAN": {"vacuum_step_hafnia_less_silica_eV": -0.218, "slab_gap_eV": 3.715, "highest_filled_state_shares": {"Si": 0.0, "O": 0.9, "Hf": 0.05, "Pb": 0.05, "Ta": 0.0}, "lowest_empty_state_shares": {"Si": 0.03, "O": 0.43, "Hf": 0.06, "Pb": 0.45, "Ta": 0.02}, "threshold_shift_V": -1.398, "largest_force_left_eV_per_angstrom": 0.186, "dopants": {"Pb": {"effective_coordination_number": 4.13, "oxygen_bond_angstrom": 2.41, "share_of_its_oxygens_on_Si": 0.5, "share_of_its_oxygens_on_Hf": 0.68}, "Ta": {"effective_coordination_number": 5.19, "oxygen_bond_angstrom": 1.942, "share_of_its_oxygens_on_Si": 0.09, "share_of_its_oxygens_on_Hf": 0.82}}, "Si_O_Si_bridges": 42, "oxygens_on_one_Si": 12, "O_O_bonds": 0}, "structure_from_the_learned_potentials": {"cell_angstrom": [10.5, 10.5, 30.0], "elements": "Si O Si O O O O O O Si O O O O Si Si O Si O Si O O O O Si O Si Si O O Si O O Si Si Si O O O Si O Si O O O Si Si Si Si O O O O O O O O O O O Si Si O O Si O O Si O O O O Hf O O O O O O O O O O O Hf Hf Hf O Hf O O O O O Hf Hf O O Hf O Hf O O O Hf O O O O Hf Hf O O Hf O O O O Hf Hf O O Hf Hf O O Hf O O Hf O O O Hf Hf O O O Hf O Hf O Hf O Pb O Ta O O Pb O O O O O O Ta O O Pb Pb Pb Pb", "tags": "1110101011001010111000011000011000001001101011011110011011100010000111001111212221121112122211122121222212112221222121112112111221111221122122221111111111111111111", "positions_angstrom": [[5.501, 8.506, 12.061], [0.08, 1.069, 10.718], [0.088, 8.035, 17.738], [9.895, 1.526, 6.408], [3.238, 3.338, 12.824], [2.95, 8.216, 5.686], [4.441, 8.71, 13.256], [3.954, 6.67, 9.111], [9.705, 3.28, 12.017], [9.897, 1.689, 12.084], [7.539, 0.433, 5.64], [5.524, 9.154, 5.611], [0.803, 7.345, 12.107], [8.316, 4.594, 8.052], [8.091, 9.914, 11.857], [4.426, 3.384, 8.934], [0.184, 1.326, 13.487], [7.106, 4.937, 9.057], [2.093, 2.561, 10.598], [0.412, 2.685, 6.951], [1.203, 8.597, 7.597], [1.874, 0.763, 8.576], [1.94, 2.366, 6.535], [7.004, 6.578, 9.328], [9.682, 7.308, 12.562], [10.326, 4.081, 6.386], [7.068, 9.426, 6.081], [8.041, 10.284, 8.681], [0.317, 2.795, 8.58], [5.046, 8.76, 10.508], [10.229, 1.81, 15.044], [9.375, 7.399, 7.632], [2.1, 6.208, 7.18], [9.219, 7.242, 6.014], [4.06, 9.236, 6.341], [2.875, 1.327, 7.386], [1.04, 1.556, 15.942], [3.12, 4.274, 8.606], [8.546, 5.795, 5.689], [7.269, 6.339, 10.929], [6.669, 9.544, 12.501], [1.636, 7.568, 6.408], [9.184, 8.875, 12.528], [5.764, 4.244, 8.581], [7.254, 4.687, 10.712], [3.472, 2.391, 11.541], [8.265, 1.59, 6.517], [4.002, 8.273, 9.379], [1.298, 7.525, 10.557], [4.589, 2.996, 10.495], [7.846, 9.917, 10.24], [0.289, 7.352, 5.481], [3.415, 0.221, 6.342], [8.782, 6.621, 11.397], [2.564, 8.496, 10.229], [9.588, 9.929, 8.345], [6.212, 7.003, 11.958], [3.741, 0.868, 11.924], [8.465, 0.93, 12.248], [7.849, 1.303, 8.095], [10.303, 8.498, 8.395], [2.657, 5.803, 8.655], [1.563, 6.082, 9.842], [7.112, 9.356, 7.713], [8.732, 4.411, 6.508], [4.313, 8.902, 7.892], [8.168, 8.371, 5.48], [1.078, 1.78, 9.616], [0.768, 9.435, 17.339], [10.476, 8.173, 9.936], [4.19, 2.051, 8.031], [7.878, 3.098, 6.015], [4.754, 9.893, 19.17], [9.494, 5.234, 19.195], [2.661, 9.845, 19.42], [0.608, 8.503, 20.886], [0.855, 4.291, 24.519], [4.661, 5.711, 20.87], [4.356, 4.292, 24.519], [0.856, 9.54, 24.52], [9.608, 1.882, 22.51], [4.022, 4.827, 17.192], [2.752, 1.631, 18.165], [7.856, 9.539, 24.519], [4.934, 9.442, 15.357], [10.29, 5.339, 15.797], [6.005, 7.186, 20.382], [4.357, 9.54, 24.519], [2.4, 7.988, 20.362], [6.107, 9.857, 22.7], [6.105, 1.884, 22.51], [9.607, 9.857, 22.699], [8.447, 5.222, 16.718], [6.56, 10.328, 16.079], [0.924, 4.664, 19.194], [2.606, 8.39, 24.09], [4.353, 7.1, 24.457], [0.545, 2.806, 19.705], [9.607, 3.14, 24.092], [3.12, 10.37, 15.089], [4.357, 5.725, 22.989], [7.858, 4.291, 24.52], [7.859, 7.098, 24.46], [4.358, 1.85, 24.467], [9.798, 7.083, 20.368], [2.606, 4.609, 22.701], [4.077, 9.664, 17.244], [2.896, 3.835, 19.71], [9.607, 4.604, 22.697], [6.107, 3.14, 24.093], [9.607, 8.389, 24.091], [7.805, 0.606, 20.923], [0.856, 7.098, 24.464], [4.358, 0.478, 22.994], [2.601, 7.136, 22.506], [9.797, 3.396, 14.893], [0.857, 1.849, 24.465], [4.418, 1.004, 20.646], [7.739, 4.432, 18.459], [2.232, 0.153, 16.977], [2.608, 1.887, 22.512], [1.005, 4.567, 17.204], [9.539, 1.501, 20.271], [2.606, 3.142, 24.094], [0.928, 5.837, 20.885], [4.45, 8.567, 20.73], [2.404, 1.622, 20.118], [6.108, 4.608, 22.702], [6.107, 7.133, 22.508], [6.348, 1.95, 20.364], [8.123, 3.005, 19.976], [1.053, 7.142, 18.738], [8.946, 1.021, 15.63], [7.858, 0.475, 22.992], [0.856, 5.727, 22.99], [0.816, 0.666, 20.885], [7.853, 6.489, 20.868], [7.857, 1.848, 24.462], [0.858, 0.477, 22.993], [5.161, 7.598, 15.852], [7.859, 5.724, 22.99], [9.61, 7.133, 22.508], [6.106, 8.39, 24.09], [2.608, 9.861, 22.702], [3.107, 6.854, 16.651], [6.232, 0.823, 18.666], [4.337, 4.892, 19.07], [1.59, 5.065, 14.717], [3.531, 6.732, 18.923], [7.279, 7.535, 17.061], [9.541, 6.278, 13.812], [7.413, 2.816, 17.184], [10.409, 7.234, 16.352], [9.222, 8.113, 18.627], [9.041, 0.764, 18.437], [6.308, 5.904, 18.656], [7.704, 1.021, 17.156], [6.262, 8.564, 18.923], [5.711, 3.555, 19.301], [1.462, 4.642, 12.544], [2.394, 10.019, 12.95], [2.79, 3.415, 15.742], [8.205, 4.175, 13.372]]}, "structure_after_r2SCAN": {"cell_angstrom": [10.5, 10.5, 30.0], "elements": "Si O Si O O O O O O Si O O O O Si Si O Si O Si O O O O Si O Si Si O O Si O O Si Si Si O O O Si O Si O O O Si Si Si Si O O O O O O O O O O O Si Si O O Si O O Si O O O O Hf O O O O O O O O O O O Hf Hf Hf O Hf O O O O O Hf Hf O O Hf O Hf O O O Hf O O O O Hf Hf O O Hf O O O O Hf Hf O O Hf Hf O O Hf O O Hf O O O Hf Hf O O O Hf O Hf O Hf O Pb O Ta O O Pb O O O O O O Ta O O Pb Pb Pb Pb", "tags": "1110101011001010111000011000011000001001101011011110011011100010000111001111212221121112122211122121222212112221222121112112111221111221122122221111111111111111111", "positions_angstrom": [[5.62, 8.442, 11.984], [-0.002, 1.114, 10.643], [0.792, 8.368, 17.247], [9.895, 1.526, 6.408], [3.206, 3.212, 12.742], [2.95, 8.216, 5.686], [4.51, 8.59, 13.108], [3.954, 6.67, 9.111], [9.635, 3.301, 12.131], [9.953, 1.75, 12.07], [7.539, 0.433, 5.64], [5.524, 9.154, 5.611], [0.925, 7.39, 12.068], [8.316, 4.594, 8.052], [8.171, 9.926, 11.874], [4.426, 3.384, 8.934], [0.612, 1.451, 13.212], [7.114, 4.919, 9.07], [2.105, 2.526, 10.542], [0.412, 2.685, 6.951], [1.203, 8.597, 7.597], [1.874, 0.763, 8.576], [1.94, 2.366, 6.535], [7.063, 6.559, 9.327], [9.805, 7.293, 12.471], [10.326, 4.081, 6.386], [7.068, 9.426, 6.081], [8.041, 10.284, 8.681], [0.317, 2.795, 8.58], [5.197, 8.7, 10.429], [10.956, 2.011, 14.782], [9.375, 7.399, 7.632], [2.1, 6.208, 7.18], [9.219, 7.242, 6.014], [4.06, 9.236, 6.341], [2.875, 1.327, 7.386], [1.831, 1.813, 15.582], [3.12, 4.274, 8.606], [8.546, 5.795, 5.689], [7.433, 6.273, 10.909], [6.711, 9.576, 12.538], [1.636, 7.568, 6.408], [9.21, 8.816, 12.482], [5.764, 4.244, 8.581], [7.318, 4.642, 10.692], [3.483, 2.283, 11.462], [8.265, 1.59, 6.517], [4.066, 8.265, 9.372], [1.375, 7.586, 10.527], [4.6, 2.974, 10.478], [7.862, 9.966, 10.263], [0.289, 7.352, 5.481], [3.415, 0.221, 6.342], [8.962, 6.563, 11.292], [2.652, 8.534, 10.219], [9.588, 9.929, 8.345], [6.435, 7.011, 11.948], [3.768, 0.745, 11.718], [8.619, 0.868, 12.389], [7.849, 1.303, 8.095], [10.303, 8.498, 8.395], [2.657, 5.803, 8.655], [1.562, 6.127, 9.814], [7.112, 9.356, 7.713], [8.732, 4.411, 6.508], [4.313, 8.902, 7.892], [8.168, 8.371, 5.48], [1.056, 1.761, 9.595], [1.465, 9.733, 16.764], [10.543, 8.24, 9.934], [4.19, 2.051, 8.031], [7.878, 3.098, 6.015], [5.444, 10.189, 18.761], [10.249, 5.571, 18.674], [3.417, 9.829, 18.689], [1.386, 8.862, 20.359], [1.663, 4.672, 24.046], [5.427, 6.079, 20.375], [5.164, 4.672, 24.046], [1.664, 9.921, 24.047], [10.416, 2.263, 22.037], [4.93, 5.114, 16.66], [3.586, 1.831, 17.901], [8.664, 9.92, 24.046], [5.656, 9.761, 14.879], [11.034, 5.635, 15.425], [6.79, 7.524, 19.939], [5.165, 9.92, 24.046], [3.148, 8.196, 19.87], [6.915, 10.238, 22.227], [6.913, 2.265, 22.037], [10.415, 10.237, 22.226], [9.099, 5.364, 16.219], [7.315, 10.602, 15.629], [1.707, 5.082, 18.709], [3.414, 8.77, 23.617], [5.161, 7.48, 23.984], [1.309, 3.238, 19.295], [10.415, 3.521, 23.619], [3.834, 10.698, 14.74], [5.165, 6.106, 22.516], [8.666, 4.671, 24.047], [8.667, 7.479, 23.987], [5.166, 2.231, 23.993], [10.556, 7.462, 19.884], [3.414, 4.99, 22.228], [4.956, 10.002, 16.771], [3.668, 4.242, 19.235], [10.415, 4.985, 22.224], [6.915, 3.52, 23.62], [10.415, 8.77, 23.618], [8.619, 0.961, 20.466], [1.664, 7.479, 23.99], [5.166, 0.858, 22.521], [3.409, 7.516, 22.033], [10.582, 3.61, 14.69], [1.665, 2.23, 23.992], [5.17, 1.309, 20.231], [8.475, 4.723, 18.05], [3.053, 0.364, 16.693], [3.416, 2.268, 22.038], [1.855, 4.913, 16.752], [10.358, 1.835, 19.804], [3.414, 3.522, 23.621], [1.751, 6.254, 20.396], [5.173, 8.85, 20.275], [3.188, 2.243, 19.774], [6.916, 4.988, 22.228], [6.915, 7.514, 22.035], [7.128, 2.256, 19.927], [8.908, 3.311, 19.498], [1.733, 7.424, 18.223], [9.668, 1.244, 15.338], [8.666, 0.856, 22.519], [1.664, 6.107, 22.517], [1.684, 1.066, 20.387], [8.638, 6.788, 20.396], [8.665, 2.229, 23.989], [1.666, 0.858, 22.52], [5.96, 7.923, 15.38], [8.667, 6.105, 22.517], [10.418, 7.513, 22.035], [6.914, 8.771, 23.616], [3.416, 10.242, 22.229], [3.914, 7.082, 16.066], [6.972, 1.108, 18.26], [5.155, 5.248, 18.521], [2.142, 5.396, 14.209], [4.225, 6.973, 18.368], [7.995, 7.91, 16.599], [9.769, 6.293, 13.723], [8.084, 3.069, 16.71], [11.026, 7.545, 15.887], [9.952, 8.489, 18.175], [9.803, 1.066, 18.026], [7.065, 6.227, 18.207], [8.388, 1.258, 16.808], [6.998, 8.898, 18.475], [6.498, 3.875, 18.894], [1.359, 4.537, 12.256], [2.574, 9.979, 13.032], [3.413, 3.661, 15.126], [8.42, 4.178, 14.136]]}, "run_times": ["melt and quench of 2 cells with the learned potential PET-MAD, 64 runs (163 atoms): 2,686 to 6,185 s each on 4 vCPUs (AMD EPYC).", "r²SCAN relaxation, 128 runs (163 atoms): 104 to 767 s each on 16 vCPUs (AMD EPYC, Intel Xeon).", "HSE06 single point, 4 runs (163 atoms): 394 to 766 s each on 16 vCPUs (AMD EPYC, Intel Xeon)."]}